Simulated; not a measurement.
{"formula": "Ca2MgZn3Sn4", "space_group": "P-4m2", "property": "relaxed structure and formation energy", "method": {"name": "r²SCAN", "program": "dft", "known_error": "On alloys and other crystals with few anions or none in our tests, it missed measured formation enthalpies by 0.05 eV per atom and volumes by 1.5% on average. Its competing phases and elements may have used any of our builds. Put on one zero, their energies agreed within 0.13 meV per atom in nine of ten, but about one magnetic run in fifty ended in another state."}, "notes": ["A learned potential took the relaxation's first steps, and DFT finished it. No distortion of lower symmetry was looked for, except any that an order of spins or orbitals brings, so the crystal may be unstable against one.", "The values with spin–orbit coupling rest on a further run, with no atom moved. All the others leave it out.", "The hull is built from a list of measured and predicted phases of these elements, in the same method. Most of those were relaxed by a learned potential and then loosely by DFT, which in a few left the potential's cell as it was.", "The states at the Fermi level are averaged over about 0.1 eV.", "A label such as Zn1 counts that element's sites, in the structure's order.", "Our list of phases has no other structure of this formula, so none was compared.", "r²SCAN puts grey tin, the reference for Sn, about 0.1 eV per atom too far below white tin, the metal (against the real difference in Mehl et al., arXiv:2010.07168). So a metal's formation energy can be about 0.1 eV too high for each Sn atom, as our fit to measured intermetallics also finds, with a wide scatter. That changes its energy above the hull only where elemental Sn is a competing phase."], "values": {"formation_energy_eV_per_atom": -0.347, "energy_above_hull_meV_per_atom": 54, "cohesive_energy_eV_per_atom": 2.68, "band_gap_eV": 0.0, "states_at_fermi_level_per_eV_per_atom": 0.21, "unenhanced_sommerfeld_coefficient_mJ_per_K2_per_mol_of_atoms": 0.48, "density_g_per_cm3": 5.35, "volume_Å3_per_atom": 24.09, "magnetic_order": "none", "formation_energy_with_spin_orbit_eV_per_atom": -0.348, "band_gap_with_spin_orbit_eV": 0.0, "states_at_fermi_level_with_spin_orbit_per_eV_per_atom": 0.2, "dimensions_of_bonding": 3, "is_polar": false, "nearest_neighbours_Å": {"Zn–Sn": 2.56, "Mg–Sn": 2.82, "Ca–Zn": 3.47}, "neighbours": {"Ca": "6 Zn (4 at 3.47 and 2 at 3.73 Å), 8 Sn (4 at 3.48 and 4 at 3.64 Å) and 2 Mg at 3.73 Å", "Mg": "4 Sn at 2.82 Å, 4 Zn at 3.23 Å and 4 Ca at 3.73 Å", "Zn1": "4 Sn at 2.82 Å, 4 Mg at 3.23 Å and 4 Ca at 3.73 Å", "Zn2": "5 Sn (1 at 2.56 and 4 at 2.77 Å) and 4 Ca at 3.47 Å", "Sn1 and Sn2": "4 Zn at 2.77 Å, 4 Sn at 3.23 Å and 4 Ca at 3.64 Å [distorted cuboctahedron]", "Sn3": "3 Zn (1 at 2.56 and 2 at 2.82 Å), 2 Mg at 2.82 Å and 4 Ca at 3.48 Å"}, "lowest_mixture_of_other_formulas": [{"formula": "CaZnSn", "space_group": "P6_3mc", "share_of_atoms": 0.575, "formation_energy_eV_per_atom": -0.59, "structure_is_from": "the Materials Project"}, {"formula": "Sn", "share_of_atoms": 0.159}, {"formula": "Mg2Sn", "space_group": "Fm-3m", "share_of_atoms": 0.15, "formation_energy_eV_per_atom": -0.26, "structure_is_from": "the Materials Project"}, {"formula": "Ca4Zn51", "space_group": "R-3", "share_of_atoms": 0.117, "formation_energy_eV_per_atom": -0.196, "structure_is_from": "the Materials Project"}], "energy_above_that_mixture_meV_per_atom": 54}, "structure": {"cell": {"a": 4.563, "c": 11.571}, "sites": [["Ca", "2g", 0, 0.5, 0.2551], ["Mg", "1a", 0, 0, 0], ["Zn", "1b", 0.5, 0.5, 0], ["Zn", "2g", 0, 0.5, 0.6357], ["Sn", "1c", 0.5, 0.5, 0.5], ["Sn", "1d", 0, 0, 0.5], ["Sn", "2g", 0, 0.5, 0.8571]], "relaxed_in": "r²SCAN", "before_relaxation": {"source": "a calculated one from the Alexandria database", "space_group": "P-4m2", "cell": {"a": 4.597, "c": 11.749}, "sites": [["Ca", "2g", 0, 0.5, 0.2582], ["Mg", "1a", 0, 0, 0], ["Zn", "1b", 0.5, 0.5, 0], ["Zn", "2g", 0, 0.5, 0.6359], ["Sn", "1c", 0.5, 0.5, 0.5], ["Sn", "1d", 0, 0, 0.5], ["Sn", "2g", 0, 0.5, 0.8573]]}}, "notes_on_the_results": {"notes": ["The formation energy is relative to fcc Ca, hcp Mg, hcp Zn and grey Sn.", "No lower state came from starting with parallel spins.", "It has no gap, as the valence and conduction bands overlap, by at least 0.69 eV.", "With spin–orbit coupling it has no gap, as the valence and conduction bands overlap by at least 0.75 eV. Without it there is none, as they overlap by at least 0.69 eV. The two overlaps come from different k-points, so a change in them needn't all be the coupling's."]}, "run_times": {"relaxation_and_ground_state": ["The learned potential PET-MAD, first guess at the structure, which DFT may not use (10 atoms): 14 s on 4 vCPUs (AMD EPYC).", "r²SCAN single point, 5 runs (10 atoms): from 12 s (128 k-points, light settings) to 25 s (384 k-points) on 4 vCPUs (AMD EPYC), summing to 90 s.", "r²SCAN relaxation, 2 runs (10 atoms): 15 s (192 k-points, 6 steps) and 18 s (384 k-points, 5 steps) on 16 vCPUs (AMD EPYC).", "r²SCAN single point with band energies, 2 runs (10 atoms, 196 k-points): 14 s (bands at 93 k-points) and 16 s (bands at 290 k-points) on 16 vCPUs (AMD EPYC).", "r²SCAN single point with band energies, 2 runs (10 atoms, 196 k-points): 23 s (bands at 32 k-points) and 24 s (bands at 20 k-points) on 4 vCPUs (AMD EPYC).", "r²SCAN single point with density of states (10 atoms, 147 k-points, 1,176-point k-mesh for the density of states): 9 s on 16 vCPUs (AMD EPYC).", "r²SCAN+SOC single point with density of states (10 atoms, 147 k-points, 1,176-point k-mesh for the density of states): 53 s on 16 vCPUs (AMD EPYC).", "r²SCAN+SOC single point with band energies (10 atoms, 147 k-points, bands at 12 k-points): 16 s on 16 vCPUs (AMD EPYC).", "Together these used 48 vCPU-minutes."]}}